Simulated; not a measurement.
{"series": "Guests making the same hops into vacancies of amorphous W₄N, in which only the guest changes", "guest": "Be", "host": "amorphous W₄N", "what": "One Be atom on a site of W, hopping into a vacancy of that site's element beside it. A real glass needn't diffuse by vacancies, which can close up, above all when it's warm.", "method": "Plane-wave PAW DFT in our DFT code, in neutral cells at the host's own lattice, with a Gaussian smearing of 0.1 eV and no vibrational terms. r²SCAN relaxed the atoms to about 0.025 eV/Å, and ran climbing-image elastic bands to 0.06, at the one k-point (¼, ¼, ¼) and without the program's default test that a top has only one unstable direction. Its energies are single points with a search for lower electronic states, on a shifted 2×2×2 mesh, with a smooth cutoff centred on 510 eV, and are extrapolated to no smearing. PBEsol and RPBE have the same structures, scaled to the host's volume in that functional, with no relaxation or search of their own, so a very low barrier can come out negative. They start from r²SCAN's state, or for a foreign guest from V to Ni afresh, with a moment on it.", "search": "The learned potential PET-MAD-S 1.6 tried 24 random vacancies, each with up to three of its nearest like atoms. 24 stayed open at both ends of a hop with a barrier, and each took its easiest such hop. r²SCAN ran 12 of them for the host's own atom, and these are among those that it confirmed. So they aren't a fair sample of all its sites, and probably favour that atom over a guest. A guest starts from that atom's band. The potential also relaxed three bowed paths for it, and r²SCAN ran the lowest that went another way, if that was about as low. Other neighbours' hops, and the vacancy's way back round the guest, weren't tried.", "definitions": "The substitution energy is that of exchanging a host atom for the guest, with both elements as reservoirs. It and the binding count from any lower state to which the host relaxed once its atom was put back (host_settled_by_eV). A vacancy's formation energy is against its own element too. The binding is positive where the guest makes the vacancy cheaper to form. The barrier is the path's top over its start. The activation over the host's own atom is the guest's barrier, less that atom's on the same hop and less the binding. An element's reference is its crystal, relaxed in each functional: hexagonal close-packed Be; body-centred cubic W. A rate is (kT/h) exp(−barrier/kT), with that prefactor assumed, for a guest that is already at the start. It ignores the hop back, and so is no rate of diffusion. Neighbours lie within 0.45 Å of the sum of the two covalent radii. Charges and volumes are Bader's, and are null where the program warned of unstable basins at or beside the guest, and for Be, whose charges proved erratic. Moments are Hirshfeld's, and in a host that is otherwise no magnet a small one on the cell alone may be an artefact. atoms_near lists those within 3.6 Å of the guest, by their x, y and z from it in Å. band is at the one k-point, and gives each image's distance of the guest from its start in Å, and its energy in eV. Of the other bands, an unfinished one was usually stopped as too high, so its top is no saddle, and one to no well ends under 0.05 eV below its top. band's_warnings are the program's own codes. estimated_change_at_a_relaxed_volume_eV comes from the pressures and the bulk modulus, and isn't included in any value.", "lab_check": "This sort of host hasn't been checked. In metallic glasses, changes between guests in the main method's mean activation over the host's own atom missed those in measured activation energies of diffusion by 105% of their size.", "known_errors": "Sites differ, and one guest's barriers in one host scatter by a median 60% of their mean. A missed path leaves a barrier too high. Twice as many bowed paths from another seed moved 48 barriers by a mean of 0.000 eV (0.0% of their mean size). Going from the one k-point to the mesh moved 1309 barriers of voids and vacancies by a mean of 0.05 eV (5% of their mean size), and a 3×3×3 mesh then moved 16 voids' barriers by a mean of 0.02 eV (1% of their mean size). VASP's r²SCAN, on the same structures, differed from 23 barriers by a mean of 0.005 eV (0.5% of their mean size). The test of a top's order left 13 voids' barriers unchanged, 12 of them in metallic glasses. Three more, in trial cells of nitrides, gave no comparison, as the repeat found a lower start. No larger cell was tried.", "the_host": {"cells": "3 periodic cells with no surface, chosen from four or five for a low energy and no strong Bragg peak, though so small a cell can be partly ordered or demixed. Learned potentials quenched them from the melt (NEP89, under 1 GPa, at about 200 and 600 K/ps; PET-MAD-S 1.6 at about 1000 K/ps), with springs to keep hot anions from pairing. The learned PET-MAD-S 1.6 annealed each briefly and kept whichever of 550 or more local disturbances, swaps of unlike atoms among them, lowered it, and r²SCAN relaxed it to about zero stress. Such a glass can still settle further, and a deposited film can be more porous, less pure or crystalline.", "atoms_in_a_cell": {"N": 20, "W": 80}, "in_r²SCAN_without_spin": {"density_g_cm3": 17.42, "one_cell's_rough_bulk_modulus_GPa": 300, "states_at_the_Fermi_level_per_eV_and_atom": 0.53, "mean_Bader_charges_e": {"N": -1.56, "W": 0.39}}}, "over_the_hops": {"on_W_sites": {"substitution_energy_eV": {"count": 4, "mean": {"r²SCAN": 0.13, "PBEsol": 0.11, "RPBE": 0.11}, "r²SCAN's_range": [-0.32, 0.77], "r²SCAN's_standard_error": 0.23, "methods'_agreement_beyond_0.05_eV": {"on_each_member's_sign": {"agree": 3, "disagree": 0, "too_close_to_tell": 1}, "on_each_pair's_order": {"agree": 6, "disagree": 0}}}, "binding_to_the_vacancy_eV": {"count": 4, "mean": {"r²SCAN": -0.16, "PBEsol": -0.23, "RPBE": -0.18}, "r²SCAN's_range": [-0.46, 0.5], "r²SCAN's_standard_error": 0.22, "methods'_agreement_beyond_0.05_eV": {"on_each_member's_sign": {"agree": 4, "disagree": 0}, "on_each_pair's_order": {"agree": 5, "disagree": 0, "too_close_to_tell": 1}}}, "barrier_eV": {"count": 4, "mean": {"r²SCAN": 0.48, "PBEsol": 0.4, "RPBE": 0.46}, "r²SCAN's_range": [0.27, 0.85], "r²SCAN's_standard_error": 0.13, "methods'_agreement_beyond_0.05_eV": {"on_each_member's_sign": {"agree": 4, "disagree": 0}, "on_each_pair's_order": {"agree": 5, "disagree": 0, "too_close_to_tell": 1}}}, "activation_over_the_host's_own_atom_eV": {"count": 4, "mean": {"r²SCAN": -0.16, "PBEsol": -0.04, "RPBE": -0.1}, "r²SCAN's_range": [-0.94, 0.35], "r²SCAN's_standard_error": 0.3, "methods'_agreement_beyond_0.05_eV": {"on_each_member's_sign": {"agree": 4, "disagree": 0}, "on_each_pair's_order": {"agree": 5, "disagree": 1}}}}}, "hops": [{"hop": 1, "cell": 1, "between_sites_of": "W", "barrier_eV": {"r²SCAN": 0.85, "PBEsol": 0.78, "RPBE": 0.8}, "end_over_start_eV": {"r²SCAN": -0.48, "PBEsol": -0.48, "RPBE": -0.47}, "substitution_energy_eV": {"r²SCAN": -0.05, "PBEsol": -0.01, "RPBE": -0.04}, "binding_to_the_vacancy_eV": {"r²SCAN": -0.34, "PBEsol": -0.34, "RPBE": -0.32}, "activation_over_the_host's_own_atom_eV": {"r²SCAN": -0.3, "PBEsol": -0.25, "RPBE": -0.28}, "barrier_of_the_host's_own_atom_eV": {"r²SCAN": 1.49, "PBEsol": 1.36, "RPBE": 1.4}, "vacancy's_formation_energy_with_no_guest_eV": {"r²SCAN": 2.78, "PBEsol": 2.84, "RPBE": 2.61}, "log10_of_the_hop's_rate_per_s": {"100 °C": {"r²SCAN": 1.4, "PBEsol": 2.4, "RPBE": 2.1, "spread": 1.0}, "400 °C": {"r²SCAN": 6.8, "PBEsol": 7.3, "RPBE": 7.2, "spread": 0.5}}, "in_r²SCAN": {"with_no_vacancy": {"distance_from_the_site_Å": 0.1, "neighbours": {"W": {"count": 11, "shortest_Å": 2.53, "mean_Å": 2.7}}, "charge_e": null, "moment_μB": 0.0}, "at_the_start": {"neighbours": {"W": {"count": 10, "shortest_Å": 2.5, "mean_Å": 2.7}}, "charge_e": null, "moment_μB": 0.0, "atoms_near": "W -1.48 -1.34 1.50; W 1.35 1.60 -1.53; W -0.70 0.01 -2.50; W 2.52 0.28 0.61; W -1.11 2.31 -0.74; W 1.80 -1.39 -1.47; W 0.36 0.29 2.67; W -0.73 -2.42 -1.15; W -2.75 -0.18 -0.62; W 0.97 2.59 1.15; W 1.60 -1.88 1.82"}, "at_the_top": {"neighbours": {"W": {"count": 5, "shortest_Å": 2.46, "mean_Å": 2.53}}, "charge_e": null, "moment_μB": 0.0, "atoms_near": "W -0.23 1.77 -1.68; W -0.67 -2.27 0.83; W 1.71 1.73 0.59; W 1.23 -0.62 2.15; W -2.02 -1.08 -1.25; W 2.10 0.68 -2.15; W 3.11 -0.62 -0.01; W 0.05 -0.90 -3.06; W -0.72 3.14 0.78; W -2.96 1.44 -0.43; W -3.21 -0.70 1.20; N 2.09 1.25 2.52; W 0.10 1.71 3.15; W -1.59 -0.75 3.13"}, "moving_most_across_the_top": "the guest", "at_the_end": {"neighbours": {"W": {"count": 10, "shortest_Å": 2.63, "mean_Å": 2.69}}, "charge_e": null, "moment_μB": 0.0}, "jump_Å": 2.66, "neighbours_left_behind": 6, "other_atoms_that_moved_over_1_Å": [], "band": [[0.0, 0.0], [0.1, 0.11], [0.7, 0.38], [1.3], [2.0, 0.16], [2.5, -0.46], [2.7, -0.63]], "moved_with_spin": false, "rise_in_the_cell's_pressure_from_start_to_top_GPa": 0.0, "estimated_change_at_a_relaxed_volume_eV": {"barrier": 0.0}}}, {"hop": 2, "cell": 1, "between_sites_of": "W", "barrier_eV": {"r²SCAN": 0.27, "PBEsol": 0.08, "RPBE": 0.25}, "end_over_start_eV": {"r²SCAN": -0.93, "PBEsol": -0.9, "RPBE": -0.94}, "substitution_energy_eV": {"r²SCAN": 0.77, "PBEsol": 0.81}, "binding_to_the_vacancy_eV": {"r²SCAN": 0.5, "PBEsol": 0.38, "RPBE": 0.42}, "activation_over_the_host's_own_atom_eV": {"r²SCAN": -0.94, "PBEsol": -0.83, "RPBE": -0.81}, "barrier_of_the_host's_own_atom_eV": {"r²SCAN": 0.72, "PBEsol": 0.54, "RPBE": 0.64}, "vacancy's_formation_energy_with_no_guest_eV": {"r²SCAN": 2.78, "PBEsol": 2.98, "RPBE": 2.64}, "log10_of_the_hop's_rate_per_s": {"100 °C": {"r²SCAN": 9.2, "PBEsol": 11.8, "RPBE": 9.6, "spread": 2.6}, "400 °C": {"r²SCAN": 11.1, "PBEsol": 12.5, "RPBE": 11.3, "spread": 1.4}}, "in_r²SCAN": {"with_no_vacancy": {"distance_from_the_site_Å": 0.4, "neighbours": {"N": {"count": 2, "shortest_Å": 1.77, "mean_Å": 1.78}, "W": {"count": 8, "shortest_Å": 2.6, "mean_Å": 2.79}}, "charge_e": null, "moment_μB": 0.0}, "at_the_start": {"neighbours": {"N": {"count": 2, "shortest_Å": 1.81, "mean_Å": 1.81}, "W": {"count": 8, "shortest_Å": 2.64, "mean_Å": 2.84}}, "charge_e": null, "moment_μB": 0.0, "atoms_near": "N 0.91 1.04 -1.16; N 0.28 -1.78 -0.19; W -0.69 2.36 -0.97; W -1.84 -1.94 0.21; W 0.26 -1.97 1.96; W -0.63 0.49 2.72; W -0.01 0.23 -2.88; W -2.57 0.26 -1.29; W 0.56 2.48 1.48; W 2.36 -1.89 -0.08; W -0.88 -2.03 -2.19; W 2.79 0.48 -1.45; W -2.51 2.00 1.16"}, "at_the_top": {"neighbours": {"N": {"count": 1, "shortest_Å": 1.74, "mean_Å": 1.74}, "W": {"count": 6, "shortest_Å": 2.61, "mean_Å": 2.74}}, "charge_e": null, "moment_μB": 0.0, "atoms_near": "N 0.24 0.74 -1.55; N -0.53 -2.19 -0.56; W -1.28 0.22 2.26; W -0.18 2.38 1.16; W -1.34 2.02 -1.33; W 2.09 0.09 -1.81; W 1.58 -2.27 -0.45; W -0.43 -2.31 1.56; W -2.57 -1.79 0.04; W -0.68 -0.10 -3.26"}, "moving_most_across_the_top": "the guest", "at_the_end": {"neighbours": {"W": {"count": 8, "shortest_Å": 2.59, "mean_Å": 2.67}}, "charge_e": null, "moment_μB": 0.0}, "jump_Å": 2.99, "neighbours_left_behind": 8, "other_atoms_that_moved_over_1_Å": [], "band": [[0.0, 0.0], [0.1, 0.17], [0.4, 0.13], [0.9, 0.2], [1.2, 0.18], [1.9, -0.07], [2.4, -0.62], [2.8, -0.93], [2.9, -0.91], [3.0, -0.77], [3.0, -0.85]], "band's_warnings": ["neb_end_point"], "moved_with_spin": false, "rise_in_the_cell's_pressure_from_start_to_top_GPa": -0.7, "estimated_change_at_a_relaxed_volume_eV": {"barrier": -0.05}}}, {"hop": 3, "cell": 2, "between_sites_of": "W", "barrier_eV": {"r²SCAN": 0.4, "PBEsol": 0.23, "RPBE": 0.33}, "end_over_start_eV": {"r²SCAN": 0.15, "PBEsol": -0.03, "RPBE": 0.09}, "substitution_energy_eV": {"r²SCAN": 0.1, "PBEsol": 0.19, "RPBE": 0.14}, "binding_to_the_vacancy_eV": {"r²SCAN": -0.34, "PBEsol": -0.38, "RPBE": -0.37}, "activation_over_the_host's_own_atom_eV": {"r²SCAN": 0.35, "PBEsol": 0.31, "RPBE": 0.33}, "barrier_of_the_host's_own_atom_eV": {"r²SCAN": 0.39, "PBEsol": 0.3, "RPBE": 0.37}, "vacancy's_formation_energy_with_no_guest_eV": {"r²SCAN": 1.91, "PBEsol": 2.06, "RPBE": 1.84}, "log10_of_the_hop's_rate_per_s": {"100 °C": {"r²SCAN": 7.5, "PBEsol": 9.8, "RPBE": 8.5, "spread": 2.3}, "400 °C": {"r²SCAN": 10.2, "PBEsol": 11.5, "RPBE": 10.7, "spread": 1.3}}, "in_r²SCAN": {"with_no_vacancy": {"distance_from_the_site_Å": 0.1, "neighbours": {"W": {"count": 11, "shortest_Å": 2.43, "mean_Å": 2.74}}, "charge_e": null, "moment_μB": 0.0}, "at_the_start": {"neighbours": {"W": {"count": 9, "shortest_Å": 2.56, "mean_Å": 2.78}}, "charge_e": null, "moment_μB": 0.0, "atoms_near": "W 1.34 1.96 0.95; W -0.25 -2.17 -1.42; W 0.78 -0.61 2.52; W 1.77 1.24 -1.63; W -1.01 0.60 -2.48; W -0.86 2.57 -0.85; W -1.44 -2.20 1.16; W 1.34 -2.55 0.78; W 2.96 -0.29 0.50; W -2.78 -0.94 -0.76; N 2.67 -1.98 -0.66"}, "at_the_top": {"neighbours": {"W": {"count": 6, "shortest_Å": 2.55, "mean_Å": 2.71}}, "charge_e": null, "moment_μB": 0.0, "atoms_near": "W 2.04 1.48 0.37; W -0.22 2.18 -1.47; W 1.47 -1.17 1.91; W -0.69 -2.59 0.58; W -2.06 -1.36 -1.33; W 0.75 -2.01 -1.85; W -0.27 2.89 0.98; W -0.35 0.22 -3.12; N -3.24 0.20 -0.39; W 2.38 0.77 -2.20; W -2.64 1.98 0.57; W -1.60 1.00 2.90; W -3.10 -0.80 1.41"}, "moving_most_across_the_top": "the guest", "at_the_end": {"neighbours": {"W": {"count": 10, "shortest_Å": 2.67, "mean_Å": 2.82}}, "charge_e": null, "moment_μB": 0.0}, "jump_Å": 1.84, "neighbours_left_behind": 5, "other_atoms_that_moved_over_1_Å": [], "band": [[0.0, 0.0], [0.2, 0.07], [0.6, 0.17], [1.0], [1.2, 0.25], [1.5, 0.1], [1.8, -0.01]], "moved_with_spin": false, "rise_in_the_cell's_pressure_from_start_to_top_GPa": -0.76, "estimated_change_at_a_relaxed_volume_eV": {"barrier": -0.06}}}, {"hop": 4, "cell": 3, "between_sites_of": "W", "barrier_eV": {"r²SCAN": 0.42, "PBEsol": 0.52, "RPBE": 0.47}, "end_over_start_eV": {"r²SCAN": 0.07, "PBEsol": 0.14, "RPBE": 0.1}, "substitution_energy_eV": {"r²SCAN": -0.32, "PBEsol": -0.54, "RPBE": -0.34}, "binding_to_the_vacancy_eV": {"r²SCAN": -0.46, "PBEsol": -0.59, "RPBE": -0.45}, "activation_over_the_host's_own_atom_eV": {"r²SCAN": 0.27, "PBEsol": 0.62, "RPBE": 0.36}, "barrier_of_the_host's_own_atom_eV": {"r²SCAN": 0.61, "PBEsol": 0.49, "RPBE": 0.56}, "vacancy's_formation_energy_with_no_guest_eV": {"r²SCAN": 2.11, "PBEsol": 2.2, "RPBE": 1.99}, "log10_of_the_hop's_rate_per_s": {"100 °C": {"r²SCAN": 7.2, "PBEsol": 5.8, "RPBE": 6.6, "spread": 1.4}, "400 °C": {"r²SCAN": 10.0, "PBEsol": 9.2, "RPBE": 9.6, "spread": 0.8}}, "in_r²SCAN": {"with_no_vacancy": {"distance_from_the_site_Å": 0.7, "neighbours": {"N": {"count": 1, "shortest_Å": 1.76, "mean_Å": 1.76}, "W": {"count": 8, "shortest_Å": 2.55, "mean_Å": 2.67}}, "charge_e": null, "moment_μB": 0.0}, "at_the_start": {"neighbours": {"N": {"count": 1, "shortest_Å": 1.83, "mean_Å": 1.83}, "W": {"count": 7, "shortest_Å": 2.55, "mean_Å": 2.7}}, "charge_e": null, "moment_μB": 0.0, "atoms_near": "N 1.32 -1.10 0.62; W 2.35 0.70 0.69; W -0.34 -2.43 0.87; W 0.27 2.13 1.51; W 2.07 -0.82 -1.48; W 1.10 2.03 -1.40; W -2.23 0.09 1.62; W -0.24 -0.48 -2.92"}, "at_the_top": {"neighbours": {"W": {"count": 6, "shortest_Å": 2.54, "mean_Å": 2.76}}, "charge_e": null, "moment_μB": 0.0, "atoms_near": "W -1.40 -1.95 0.83; W -0.31 -0.05 2.55; W -0.52 -1.85 -1.77; W 1.63 -0.55 -2.29; W -2.74 -0.24 -1.10; N -0.67 2.34 -1.70; W -2.64 0.59 1.31; W -0.82 0.77 -3.06; W -0.23 2.72 1.87; W -2.43 2.45 -0.54; W 3.27 -1.21 -0.42; W 1.74 -2.58 1.68"}, "moving_most_across_the_top": "the guest", "at_the_end": {"neighbours": {"N": {"count": 1, "shortest_Å": 1.98, "mean_Å": 1.98}, "W": {"count": 7, "shortest_Å": 2.59, "mean_Å": 2.76}}, "charge_e": null, "moment_μB": 0.0}, "jump_Å": 2.96, "neighbours_left_behind": 7, "other_atoms_that_moved_over_1_Å": [], "band": [[0.0, 0.0], [0.4, 0.14], [1.0, 0.27], [1.3, 0.18], [1.6, 0.18], [2.2, 0.43], [2.6, 0.29], [2.8, 0.05], [3.0, 0.06]], "band's_warnings": ["neb_end_point"], "moved_with_spin": false, "rise_in_the_cell's_pressure_from_start_to_top_GPa": 0.13, "estimated_change_at_a_relaxed_volume_eV": {"barrier": 0.01}}}], "run_times": ["r²SCAN relaxations and elastic bands in our DFT code, for a hop into a vacancy, 3 runs (99 atoms): 30 to 52 s each on one H200.", "searches for lower electronic states, and single points in r²SCAN, PBEsol and RPBE, in our DFT code, 7 runs (99 to 100 atoms): 28 to 94 s each on one H200.", "a search for paths on the learned potential PET-MAD-S 1.6, 4 runs (99 atoms): 389 to 427 s each on 4 vCPUs (Intel Xeon).", "r²SCAN relaxations and elastic bands in our DFT code, for a hop into a vacancy, 5 runs (99 atoms): 23 to 36 s each on one H100.", "searches for lower electronic states, and single points in r²SCAN, PBEsol and RPBE, in our DFT code, 8 runs (99 to 100 atoms): 30 to 90 s each on one H100.", "r²SCAN relaxations in our DFT code, of a guest on the host's site, 4 runs (100 atoms): 124 to 269 s each on 8 vCPUs (AMD EPYC 9755).", "r²SCAN relaxation of an element's crystal in our DFT code, 2 runs (1 to 2 atoms): 7 to 9 s each on 8 vCPUs (AMD EPYC).", "PBEsol relaxation of an element's crystal in our DFT code, 2 runs (1 to 2 atoms): 6 to 7 s each on 8 vCPUs (AMD EPYC).", "RPBE relaxation of an element's crystal in our DFT code, 2 runs (1 to 2 atoms): 6 to 8 s each on 8 vCPUs (AMD EPYC)."]}